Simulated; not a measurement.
{"formula": "CeBiSe2F2", "space_group": "R-3m", "property": "relaxed structure and formation energy", "method": {"name": "r²SCAN", "program": "dft", "known_error": "On oxides and halides in our tests, it missed measured formation enthalpies by 0.07 eV per atom and volumes by 1% on average. Its competing phases and elements may have used any of our builds. Put on one zero, their energies agreed within 0.13 meV per atom in nine of ten, but about one magnetic run in fifty ended in another state."}, "notes": ["A learned potential took the relaxation's first steps, and DFT finished it. No distortion of lower symmetry was looked for, except any that an order of spins or orbitals brings, so the crystal may be unstable against one.", "The values with spin–orbit coupling rest on a further run, with no atom moved and the spins started along c. All the others leave it out. In our tests on four compounds of Pb, formation energies lay 0.12 eV per atom below measured enthalpies on average without the coupling, and 0.03 below with it.", "The hull is built from a list of measured and predicted phases of these elements, in the same method. Most of those were relaxed by a learned potential and then loosely by DFT, which in a few left the potential's cell as it was.", "Without spin–orbit coupling, which lowers free atoms of Tl, Pb, Bi and Po, the cohesive energy is too high.", "The formation energy is relative to fcc Ce, rhombohedral Bi, trigonal Se and F₂ molecules.", "Our list of phases has no other structure of this formula, so none was compared.", "r²SCAN leaves the 4f electron of trivalent Ce at the Fermi level, which can make an insulator a metal. A partly filled 4f shell has several states in r²SCAN, and a calculation can end in one that is up to 0.1 eV per atom above the lowest.", "Its two gaps alone don't show whether spin–orbit coupling has inverted the bands.", "With spin–orbit coupling a gap in r²SCAN is usually too narrow, unless the bands are inverted, so it needn't be nearer the real one than the gap without.", "r²SCAN can choose the wrong magnetic order, or give one to a crystal that really has none.", "The moment on Ce is the spin alone, without the orbital moment, which opposes the spin and is usually larger."], "caution": "Some of these results are doubtful; see the notes after them.", "values": {"formation_energy_eV_per_atom": -2.421, "energy_above_hull_meV_per_atom": 47, "cohesive_energy_eV_per_atom": 4.6, "band_gap_eV": 0.9, "gap_is_direct": false, "least_direct_gap_eV": 0.94, "density_g_per_cm3": 6.33, "volume_Å3_per_atom": 23.84, "magnetic_order": "ferromagnetic", "kind_of_order_is_decided_in_this_method": false, "net_moment_μB_per_formula_unit": 1.0, "formation_energy_with_spin_orbit_eV_per_atom": -2.367, "band_gap_with_spin_orbit_eV": 0.27, "dimensions_of_bonding": 3, "is_polar": false, "nearest_neighbours_Å": {"Ce–F": 2.45, "Bi–Se": 2.93}, "neighbours": {"Ce": "6 F at 2.45 Å and 2 Se at 3.01 Å [distorted CeF₆Se₂ hexagonal bipyramid]", "Bi": "6 Se at 2.93 Å [BiSe₆ octahedron]", "Se": "3 Bi at 2.93 Å and 1 Ce at 3.01 Å", "F": "3 Ce at 2.45 Å"}, "lowest_mixture_of_other_formulas": [{"formula": "Ce2SeF4", "space_group": "R-3m", "share_of_atoms": 0.583, "formation_energy_eV_per_atom": -3.923, "structure_is_from": "the Materials Project"}, {"formula": "Bi2Se3", "space_group": "R-3m", "share_of_atoms": 0.417, "formation_energy_eV_per_atom": -0.431, "structure_is_from": "the Materials Project"}], "energy_above_that_mixture_meV_per_atom": 47}, "structure": {"cell": {"a": 4.215, "c": 27.894}, "sites": [["Ce", "3a", 0, 0, 0], ["Bi", "3b", 0, 0, 0.5], ["Se", "6c", 0, 0, 0.1079], ["F", "6c", 0, 0, 0.3218]], "relaxed_in": "r²SCAN", "before_relaxation": {"source": "a calculated one, made by putting other elements into a structure from the Materials Project or the Crystallography Open Database and relaxing it with the learned potential PET-OMat", "space_group": "R-3m", "cell": {"a": 4.239, "c": 27.962}, "sites": [["Ce", "3a", 0, 0, 0], ["Bi", "3b", 0, 0, 0.5], ["Se", "6c", 0, 0, 0.1077], ["F", "6c", 0, 0, 0.3204]]}}, "notes_on_the_results": {"notes": ["The lowest orders that were compared lie within 1 meV per magnetic atom of each other, so in this method the crystal would order only below about 10 K, if at all, unless other pairs of spins couple more strongly.", "Through its 2 Se and 6 F, Ce shares edges with 6 Ce, and corners with 6 Bi. Through its 6 Se, Bi shares edges with 6 Bi, and corners with 6 Ce.", "The magnetic order is undecided, since the lowest states are too close to rank with confidence.", "A distortion to a lower symmetry strains the crystal by up to 0.4%, which is averaged out in the structure that is given.", "The band gap runs from the top of the valence bands at the zone-boundary point k = (0.5, 0, 0.5) in the majority spin to the bottom of the conduction bands at the zone-boundary point k = (0, 0, 1.5) in the other. The least direct gap within one spin lies at the zone-boundary point k = (0, 0, 1.5). Here k is in the reciprocal axes of the conventional cell.", "Beside the open 4f shell of trivalent Ce, the gap in r²SCAN usually opens at the 4f levels, and one of this size was typically a third of HSE06's in our tests.", "A run with spin–orbit coupling can settle in several states, so it was started both afresh and from the saved density of a run without the coupling. The start from the density gives the values with the coupling, since it ended 88 meV per Ce atom below the fresh start, which had a gap of 0.31 eV. These starts can't rule out a still lower state. Each run that read the density was on the DFT code, and its time includes a repeat of the run that saved it."]}, "run_times": {"relaxation_and_ground_state": ["r²SCAN single point, 14 runs: from 28 s to 5.2 min (both of those: 6 atoms, 196 k-points, spin-polarised, light settings) on 4 vCPUs (Intel Xeon), summing to 29 min.", "r²SCAN single point, 6 runs (spin-polarised): from 15 s (12 atoms, 196 k-points, light settings) to 2.6 min (24 atoms, 128 k-points, light settings) on 16 vCPUs (Intel Xeon), summing to 7.3 min.", "r²SCAN relaxation, 3 runs (spin-polarised): from 57 s (6 atoms, 338 k-points, 6 steps) to 1.9 min (6 atoms, 144 k-points, 10 steps) on 16 vCPUs (Intel Xeon), summing to 4.5 min.", "r²SCAN single point, 5 runs (12 atoms, spin-polarised): from 16 s (100 k-points, light settings) to 46 s (140 k-points) on 16 vCPUs (Intel Xeon), summing to 2.1 min.", "r²SCAN single point with band energies, 2 runs (6 atoms, 300 k-points, spin-polarised): 62 s (bands at 39 k-points) and 73 s (bands at 235 k-points) on 16 vCPUs (Intel Xeon).", "r²SCAN single point with band energies, 2 runs (6 atoms, spin-polarised): 2.1 min (100 k-points, bands at 16 k-points) and 3.5 min (300 k-points, bands at 20 k-points) on 4 vCPUs (Intel Xeon).", "r²SCAN+SOC single point with band energies, 2 runs (6 atoms, 100 k-points): 2.5 min (bands at 16 k-points) and 4.7 min (with a search for the band edges over many further k-points) on 16 vCPUs (Intel Xeon).", "r²SCAN+SOC single point with band energies, 2 runs (6 atoms, 100 k-points): 3.7 min (bands at 16 k-points) and 6.0 min (with a search for the band edges over many further k-points) on 4 vCPUs (Intel Xeon).", "Together these used 9.2 vCPU-hours."]}}